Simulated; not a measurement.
{"formula": "BaSrAu2In2", "space_group": "P-3m1", "property": "Mössbauer parameters", "of": {"nucleus": "197Au"}, "method": {"name": "r²SCAN", "program": "dft", "known_error": "Those of linear gold(I) were 11 to 38% too small, and those of square-planar gold(III) up to 1.9 mm/s off, most of all where the measured one is near zero."}, "notes": ["Spin–orbit coupling is left out, which can move the gradients at and beside Au and In. In our tests it moved some heavy elements' by next to nothing, and Bi's in Bi₂Se₃ by over half.", "The line was fitted to shifts from −1.47 to +2.45 mm/s, so one outside that range may be further off."], "values": {"sites": {"Au": {"isomer_shift_mm_per_s": null, "quadrupole_splitting_mm_per_s": 3.1, "Vzz_1e21_V_per_m2": 29.2, "asymmetry": 0, "Vzz_axis": "along c"}}}, "structure": {"cell": {"a": 4.886, "c": 8.472}, "sites": [["Ba", "1a", 0, 0, 0], ["Sr", "1b", 0, 0, 0.5], ["Au", "2d", "1/3", "2/3", 0.2771], ["In", "2d", "1/3", "2/3", 0.7261]], "relaxed_in": "r²SCAN", "starting_structure": "a calculated one from the Alexandria database"}, "ground_state": {"method": "r²SCAN", "program": "dft", "energy_above_hull_meV_per_atom": 56, "magnetic_order": "none"}, "notes_on_the_results": {"notes": ["The parameters are for atoms at rest. Velocities are for the γ ray of 77.3 keV. The splitting has the sign of eQVzz, for the ground level's tabulated quadrupole moment Q of +547 mb (Stone, IAEA, INDC(NDS)-0833, 2021).", "At Au the isomer shift comes out as +4.54 mm/s.", "By Löwdin's projections in the DFT code, Au's d orbitals hold 9.65 electrons, and dxy + dx²−y² − (dxz + dyz)/2 − dz² is −0.04, with z along the axis of Vzz. These counts move charge from anions to cations, so they compare only between sites with like neighbours, and to about 0.03 electron. A positive imbalance makes Vzz more positive, but uneven p orbitals, which aren't counted, often outweigh it.", "The isomer shift is against a source in Pt, from the density at the nucleus by a straight line that is fitted to the measured shifts of 12 sites. It misses those by nearly a fifth of their range, so the shift isn't given as a value."]}, "run_times": {"this_property": ["r²SCAN single point with electric field gradients (6 atoms, 2,890 k-points): 1.9 min on 4 vCPUs (Intel Xeon).", "r²SCAN single point with electric field gradients on a coarser k-mesh as a check (6 atoms, 1,352 k-points): 44 s on 4 vCPUs (Intel Xeon).", "r²SCAN single point (6 atoms, 600 k-points): 16 s on 4 vCPUs (AMD EPYC).", "Together these used 11 vCPU-minutes."]}}